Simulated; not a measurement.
{"formula": "WFe3Ni12", "space_group": "P4/mmm", "property": "altermagnetism and spin splitting", "method": {"name": "r²SCAN", "program": "dft", "known_error": "Its classing of a given order agreed with a second analysis for all 137 antiferromagnets in our tests, so it is as sure as the calculated order and structure."}, "notes": ["These values belong to the calculated collinear order, which may well not be the real one, and another order would have others.", "The values leave out spin–orbit coupling.", "The remaining notes are on the crystal's structure and ground state.", "r²SCAN puts the magnetic metals Cr, Fe and Co too low in energy beside many of their compounds, so one that has been made can seem unstable, most of all where that element is among its competing phases.", "r²SCAN can give a metal moments that are too large, or that the real one lacks, and can choose the wrong order."], "caution": "The crystal's structure or ground state is in some doubt; see the notes after the results.", "structure": {"cell": {"a": 3.536, "c": 14.149}, "sites": [["W", "1a", 0, 0, 0], ["Fe", "1b", 0, 0, 0.5], ["Fe", "2g", 0, 0, 0.2561], ["Ni", "1c", 0.5, 0.5, 0], ["Ni", "1d", 0.5, 0.5, 0.5], ["Ni", "2h", 0.5, 0.5, 0.252], ["Ni", "4i", 0, 0.5, 0.1276], ["Ni", "4i", 0, 0.5, 0.3766]], "relaxed_in": "r²SCAN", "starting_structure": "a calculated one from the Alexandria database"}, "values": {"is_altermagnet": false, "largest_spin_moment_within_a_sphere_μB": 3.24}, "ground_state": {"method": "r²SCAN", "program": "dft", "energy_above_hull_meV_per_atom": 33, "magnetic_order": "antiferromagnetic", "kind_of_order_is_decided_in_this_method": false}, "notes_on_the_results": {"notes": ["In the calculated order, spins are parallel out to 7.07 Å, and opposed in all of the Ni3–Ni3 pairs at 7.13 Å and in all of the Fe2–Fe2 pairs at 7.25 Å. That leaves out the Ni atoms with smaller moments. An element's sites are numbered as they come in the structure. The real crystal's pattern can be another.", "It isn't an altermagnet, since a translation takes one spin's atoms to the other's, which makes the two spins' bands the same at every k-point. None of the orders that were searched is one.", "The remaining notes are on the crystal's structure and ground state.", "The magnetic order is undecided, since the lowest states are too close to rank with confidence."]}}